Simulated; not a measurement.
{"formula": "SrCa2F6", "space_group": "I4/mmm", "property": "band gap", "method": {"name": "HSE06, without phonons or spin–orbit coupling, but for the values that name the coupling", "program": "dft", "known_error": "In our tests on 19 halides to which it gave over 6 eV, HSE06 was 2 eV narrower than the measured gap on average."}, "notes": ["Coordinates of k are in the reciprocal axes of the conventional cell."], "structure": {"cell": {"a": 3.922, "c": 16.75}, "sites": [["Sr", "2a", 0, 0, 0], ["Ca", "4e", 0, 0, 0.3301], ["F", "4d", 0, 0.5, 0.25], ["F", "8g", 0, 0.5, 0.0893]], "relaxed_in": "r²SCAN", "starting_structure": "a calculated one from the Alexandria database"}, "values": {"band_gap_eV": 9.16, "gap_type": "indirect", "valence_top_at": "zone-boundary point k = (0.5, 0.5, 0)", "conduction_bottom_at": "Γ", "least_direct_gap_eV": 9.32, "least_direct_gap_at": "Γ", "band_gap_with_spin_orbit_eV": 9.16}, "ground_state": {"method": "r²SCAN", "program": "dft", "energy_above_hull_meV_per_atom": 14, "band_gap_eV": 7.72, "magnetic_order": "none"}, "notes_on_the_results": {"notes": ["Spin–orbit coupling doesn't change the gap in r²SCAN on this structure, and so is taken not to change HSE06's."]}, "run_times": {"this_property": ["HSE06 single point with band energies (9 atoms, 75 k-points, bands at 3 k-points): 20 s on 16 vCPUs (Intel Xeon).", "r²SCAN+SOC single point with band energies (9 atoms, 64 k-points, with a search for the band edges): 33 s on 16 vCPUs (Intel Xeon).", "Together these used 14 vCPU-minutes.", "Of these, the runs added for a study of the band edges with spin–orbit coupling used 8.8 vCPU-minutes."]}}